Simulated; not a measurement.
{"material": "amorphous Ta₀.₇Er₀.₃O₂.₂ on 4H-SiC", "family": "amorphous insulators on GaN and silicon carbide", "design": {"channel": "4H-SiC", "host": "Ta", "guest": "Er", "share": 0.3, "nitrogen": 0}, "what": "one periodic stack of amorphous Ta₀.₇Er₀.₃O₂.₂ and 4H-SiC(0001), with two interfaces", "formula": "Er9Ta21C120H24O78Si120", "method": "Quenched from the melt with the learned potential PET-MAD, and partly relaxed in r²SCAN (our DFT code) with the channel's inner planes held. The barriers use this stack's line-up, HSE06 edges for the channel, and dielectric-dependent PBE0 edges for the vibrating glass. The channel is two mirrored halves, whose backs are capped with hydrogen and face each other across a gap.", "check_against_measurements": {"summary": "Barriers for holes were compared with 18 photoemission values from three groups, mostly of simple oxides on GaN. A change of insulator within one group's values was 0.63 eV off, against 1.03 eV for predicting no change, but among the metal oxides alone it was hardly better than predicting no change. Barriers for electrons failed the same check (1.6 eV off, no better than no change), and oxynitrides, the interface's own dipole and the other properties are unchecked.", "properties": {"barrier for holes": {"bar": "missed, with an error in a change of 0.63 eV, where 0.5 was allowed and predicting no change gives 1.03", "least_change_taken_as_resolved": "0.65 eV"}}, "failed": {"barrier for electrons": "an error in a change of 1.63 eV, against a bar of 0.50 and 1.60 for predicting no change"}}, "known_limit": "Against 12 measured cases on GaN and SiC, ten of this method's conduction edges were within about 0.8 eV, as often high as low. MgO's was about 3 eV too low, and that of an oxide of Al and Ti 1.5 eV too high. So a change in the barrier for electrons between insulators was no better than predicting none. Where our DFT code holds a lanthanide's 4f shell in the core, it uses pslibrary's PAW files with an added f projector. That projector was set by agreement with VASP, so a repeat in VASP isn't wholly independent.", "caveats": ["The learned potential treated Er as Y. DFT has Er with its 4f shell in the core, so the edges leave out any 4f levels.", "By our own rule, a cell is partly crystallised if its cations' strongest Bragg peak is over half a perfect crystal's. Glassy ones have 0.15 to 0.4 of it, and some lie between.", "The hybrid's gaps of these glasses can miss those of real films by about 2 eV either way. Silica's is 9.9 eV against a measured 8.9 (Afanas'ev and Stesmans, 2000), and MgO's barriers on GaN are 2.3 eV for holes and 0.1 for electrons, against a measured 1.2 and 2.8 (Supardan and colleagues, 2019)."], "quench_ps": 13.8, "partly_crystallised": false, "strongest_bragg_peak_of_the_cations": 0.26, "barriers_ev": {"electrons": 0.226, "holes": 2.232}, "r2scan_gap_at_one_k_point_ev": 2.562, "largest_force_left_ev_angstrom": 0.127, "structure_from_learned_potential": {"lattice_angstrom": [[9.228, 5.328, 0.0], [-9.228, 5.328, 0.0], [0.0, 0.0, 45.735]], "sites_fractional": [["Si", 0.0003, 0.5008, 0.598], ["Si", 0.1666, 0.8297, 0.5975], ["Si", 0.998, 0.9964, 0.5992], ["Si", 0.1652, 0.3366, 0.6011], ["Si", 0.3365, 0.6691, 0.5995], ["Si", 0.3291, 0.1583, 0.6002], ["Si", 0.4992, 0.494, 0.6005], ["Si", 0.6681, 0.8329, 0.5993], ["Si", 0.5034, 0.0022, 0.5991], ["Si", 0.6648, 0.3298, 0.5978], ["Si", 0.8308, 0.6641, 0.5995], ["Si", 0.8335, 0.1695, 0.6001], ["C", 0.1682, 0.665, 0.5848], ["C", 0.3344, 0.9973, 0.585], ["C", 0.1651, 0.167, 0.5873], ["C", 0.3338, 0.4986, 0.5866], ["C", 0.5028, 0.8352, 0.5858], ["C", 0.4962, 0.3277, 0.5859], ["C", 0.6644, 0.6637, 0.5858], ["C", 0.8339, 0.0017, 0.5862], ["C", 0.6686, 0.1663, 0.5847], ["C", 0.8319, 0.4994, 0.5853], ["C", 0.9982, 0.8305, 0.5852], ["C", 0.9998, 0.3327, 0.5856], ["Si", 0.1671, 0.6663, 0.5439], ["Si", 0.3339, 0.9999, 0.544], ["Si", 0.1664, 0.1672, 0.545], ["Si", 0.3333, 0.4994, 0.5448], ["Si", 0.5005, 0.8337, 0.5444], ["Si", 0.4987, 0.3322, 0.5445], ["Si", 0.6659, 0.666, 0.5445], ["Si", 0.8334, 0.0007, 0.5445], ["Si", 0.6672, 0.1665, 0.5439], ["Si", 0.8331, 0.5002, 0.5441], ["Si", 0.9992, 0.8327, 0.5441], ["Si", 0.0, 0.3328, 0.5443], ["C", 0.1667, 0.5, 0.5305], ["C", 0.3333, 0.8333, 0.5305], ["C", 0.1667, 1.0, 0.5305], ["C", 0.3333, 0.3333, 0.5305], ["C", 0.5, 0.6667, 0.5305], ["C", 0.5, 0.1667, 0.5305], ["C", 0.6667, 0.5, 0.5305], ["C", 0.8333, 0.8333, 0.5305], ["C", 0.6667, 1.0, 0.5305], ["C", 0.8333, 0.3333, 0.5305], ["C", 0.0, 0.6667, 0.5305], ["C", 0.0, 0.1667, 0.5305], ["Si", 0.1667, 0.5, 0.4891], ["Si", 0.3333, 0.8333, 0.4891], ["Si", 0.1667, 1.0, 0.4891], ["Si", 0.3333, 0.3333, 0.4891], ["Si", 0.5, 0.6667, 0.4891], ["Si", 0.5, 0.1667, 0.4891], ["Si", 0.6667, 0.5, 0.4891], ["Si", 0.8333, 0.8333, 0.4891], ["Si", 0.6667, 1.0, 0.4891], ["Si", 0.8333, 0.3333, 0.4891], ["Si", 0.0, 0.6667, 0.4891], ["Si", 0.0, 0.1667, 0.4891], ["C", 0.1667, 0.6667, 0.4753], ["C", 0.3333, 0.0, 0.4753], ["C", 0.1667, 0.1667, 0.4753], ["C", 0.3333, 0.5, 0.4753], ["C", 0.5, 0.8333, 0.4753], ["C", 0.5, 0.3333, 0.4753], ["C", 0.6667, 0.6667, 0.4753], ["C", 0.8333, 0.0, 0.4753], ["C", 0.6667, 0.1667, 0.4753], ["C", 0.8333, 0.5, 0.4753], ["C", 0.0, 0.8333, 0.4753], ["C", 0.0, 0.3333, 0.4753], ["Si", 0.1667, 0.6667, 0.434], ["Si", 0.3333, 0.0, 0.434], ["Si", 0.1667, 0.1667, 0.434], ["Si", 0.3333, 0.5, 0.434], ["Si", 0.5, 0.8333, 0.434], ["Si", 0.5, 0.3333, 0.434], ["Si", 0.6667, 0.6667, 0.434], ["Si", 0.8333, 0.0, 0.434], ["Si", 0.6667, 0.1667, 0.434], ["Si", 0.8333, 0.5, 0.434], ["Si", 0.0, 0.8333, 0.434], ["Si", 0.0, 0.3333, 0.434], ["C", 1.0, 0.5, 0.4204], ["C", 0.1667, 0.8333, 0.4204], ["C", 0.0, 0.0, 0.4204], ["C", 0.1667, 0.3333, 0.4204], ["C", 0.3333, 0.6667, 0.4204], ["C", 0.3333, 0.1667, 0.4204], ["C", 0.5, 0.5, 0.4204], ["C", 0.6667, 0.8333, 0.4204], ["C", 0.5, 1.0, 0.4204], ["C", 0.6667, 0.3333, 0.4204], ["C", 0.8333, 0.6667, 0.4204], ["C", 0.8333, 0.1667, 0.4204], ["Si", 1.0, 0.5, 0.379], ["Si", 0.1667, 0.8333, 0.379], ["Si", 0.0, 0.0, 0.379], ["Si", 0.1667, 0.3333, 0.379], ["Si", 0.3333, 0.6667, 0.379], ["Si", 0.3333, 0.1667, 0.379], ["Si", 0.5, 0.5, 0.379], ["Si", 0.6667, 0.8333, 0.379], ["Si", 0.5, 1.0, 0.379], ["Si", 0.6667, 0.3333, 0.379], ["Si", 0.8333, 0.6667, 0.379], ["Si", 0.8333, 0.1667, 0.379], ["C", 0.1667, 0.6667, 0.3652], ["C", 0.3333, 0.0, 0.3652], ["C", 0.1667, 0.1667, 0.3652], ["C", 0.3333, 0.5, 0.3652], ["C", 0.5, 0.8333, 0.3652], ["C", 0.5, 0.3333, 0.3652], ["C", 0.6667, 0.6667, 0.3652], ["C", 0.8333, 0.0, 0.3652], ["C", 0.6667, 0.1667, 0.3652], ["C", 0.8333, 0.5, 0.3652], ["C", 0.0, 0.8333, 0.3652], ["C", 0.0, 0.3333, 0.3652], ["H", 0.1667, 0.6667, 0.3418], ["H", 0.3333, 0.0, 0.3418], ["H", 0.1667, 0.1667, 0.3418], ["H", 0.3333, 0.5, 0.3418], ["H", 0.5, 0.8333, 0.3418], ["H", 0.5, 0.3333, 0.3418], ["H", 0.6667, 0.6667, 0.3418], ["H", 0.8333, 0.0, 0.3418], ["H", 0.6667, 0.1667, 0.3418], ["H", 0.8333, 0.5, 0.3418], ["H", 0.0, 0.8333, 0.3418], ["H", 0.0, 0.3333, 0.3418], ["Si", 0.9986, 0.5024, 0.9995], ["Si", 0.166, 0.8366, 0.9994], ["Si", 0.999, 0.0012, 0.0002], ["Si", 0.1676, 0.3428, 0.9975], ["Si", 0.3395, 0.6724, 0.0006], ["Si", 0.3319, 0.168, 0.9993], ["Si", 0.5008, 0.5024, 0.9996], ["Si", 0.6642, 0.8354, 0.0002], ["Si", 0.5009, 0.0048, 0.0004], ["Si", 0.6683, 0.34, 0.9998], ["Si", 0.8322, 0.67, 0.0002], ["Si", 0.8337, 0.1731, 0.9996], ["C", 0.1678, 0.6689, 0.0126], ["C", 0.3335, 0.0028, 0.0135], ["C", 0.1664, 0.1716, 0.0125], ["C", 0.3358, 0.5038, 0.0135], ["C", 0.5014, 0.8392, 0.0147], ["C", 0.4991, 0.3344, 0.0129], ["C", 0.6658, 0.6695, 0.0139], ["C", 0.8328, 0.0038, 0.0126], ["C", 0.6668, 0.1718, 0.0134], ["C", 0.834, 0.5041, 0.014], ["C", 0.9992, 0.8351, 0.014], ["C", 0.9998, 0.3369, 0.0136], ["Si", 0.1666, 0.6668, 0.0545], ["Si", 0.3333, 0.0005, 0.0549], ["Si", 0.1667, 0.168, 0.0543], ["Si", 0.3337, 0.5003, 0.0547], ["Si", 0.5001, 0.8342, 0.0554], ["Si", 0.4996, 0.3333, 0.0547], ["Si", 0.6663, 0.6671, 0.055], ["Si", 0.8334, 0.0009, 0.0546], ["Si", 0.6668, 0.1678, 0.0549], ["Si", 0.8336, 0.5006, 0.055], ["Si", 0.9998, 0.8334, 0.055], ["Si", 0.0001, 0.3339, 0.0547], ["C", 0.1667, 0.5, 0.0687], ["C", 0.3333, 0.8333, 0.0687], ["C", 0.1667, 1.0, 0.0687], ["C", 0.3333, 0.3333, 0.0687], ["C", 0.5, 0.6667, 0.0687], ["C", 0.5, 0.1667, 0.0687], ["C", 0.6667, 0.5, 0.0687], ["C", 0.8333, 0.8333, 0.0687], ["C", 0.6667, 1.0, 0.0687], ["C", 0.8333, 0.3333, 0.0687], ["C", 0.0, 0.6667, 0.0687], ["C", 0.0, 0.1667, 0.0687], ["Si", 0.1667, 0.5, 0.1101], ["Si", 0.3333, 0.8333, 0.1101], ["Si", 0.1667, 1.0, 0.1101], ["Si", 0.3333, 0.3333, 0.1101], ["Si", 0.5, 0.6667, 0.1101], ["Si", 0.5, 0.1667, 0.1101], ["Si", 0.6667, 0.5, 0.1101], ["Si", 0.8333, 0.8333, 0.1101], ["Si", 0.6667, 1.0, 0.1101], ["Si", 0.8333, 0.3333, 0.1101], ["Si", 0.0, 0.6667, 0.1101], ["Si", 0.0, 0.1667, 0.1101], ["C", 0.1667, 0.6667, 0.1239], ["C", 0.3333, 0.0, 0.1239], ["C", 0.1667, 0.1667, 0.1239], ["C", 0.3333, 0.5, 0.1239], ["C", 0.5, 0.8333, 0.1239], ["C", 0.5, 0.3333, 0.1239], ["C", 0.6667, 0.6667, 0.1239], ["C", 0.8333, 0.0, 0.1239], ["C", 0.6667, 0.1667, 0.1239], ["C", 0.8333, 0.5, 0.1239], ["C", 0.0, 0.8333, 0.1239], ["C", 0.0, 0.3333, 0.1239], ["Si", 0.1667, 0.6667, 0.1652], ["Si", 0.3333, 0.0, 0.1652], ["Si", 0.1667, 0.1667, 0.1652], ["Si", 0.3333, 0.5, 0.1652], ["Si", 0.5, 0.8333, 0.1652], ["Si", 0.5, 0.3333, 0.1652], ["Si", 0.6667, 0.6667, 0.1652], ["Si", 0.8333, 0.0, 0.1652], ["Si", 0.6667, 0.1667, 0.1652], ["Si", 0.8333, 0.5, 0.1652], ["Si", 0.0, 0.8333, 0.1652], ["Si", 0.0, 0.3333, 0.1652], ["C", 1.0, 0.5, 0.1788], ["C", 0.1667, 0.8333, 0.1788], ["C", 0.0, 0.0, 0.1788], ["C", 0.1667, 0.3333, 0.1788], ["C", 0.3333, 0.6667, 0.1788], ["C", 0.3333, 0.1667, 0.1788], ["C", 0.5, 0.5, 0.1788], ["C", 0.6667, 0.8333, 0.1788], ["C", 0.5, 1.0, 0.1788], ["C", 0.6667, 0.3333, 0.1788], ["C", 0.8333, 0.6667, 0.1788], ["C", 0.8333, 0.1667, 0.1788], ["Si", 1.0, 0.5, 0.2202], ["Si", 0.1667, 0.8333, 0.2202], ["Si", 0.0, 0.0, 0.2202], ["Si", 0.1667, 0.3333, 0.2202], ["Si", 0.3333, 0.6667, 0.2202], ["Si", 0.3333, 0.1667, 0.2202], ["Si", 0.5, 0.5, 0.2202], ["Si", 0.6667, 0.8333, 0.2202], ["Si", 0.5, 1.0, 0.2202], ["Si", 0.6667, 0.3333, 0.2202], ["Si", 0.8333, 0.6667, 0.2202], ["Si", 0.8333, 0.1667, 0.2202], ["C", 0.1667, 0.6667, 0.234], ["C", 0.3333, 0.0, 0.234], ["C", 0.1667, 0.1667, 0.234], ["C", 0.3333, 0.5, 0.234], ["C", 0.5, 0.8333, 0.234], ["C", 0.5, 0.3333, 0.234], ["C", 0.6667, 0.6667, 0.234], ["C", 0.8333, 0.0, 0.234], ["C", 0.6667, 0.1667, 0.234], ["C", 0.8333, 0.5, 0.234], ["C", 0.0, 0.8333, 0.234], ["C", 0.0, 0.3333, 0.234], ["H", 0.1667, 0.6667, 0.2574], ["H", 0.3333, 0.0, 0.2574], ["H", 0.1667, 0.1667, 0.2574], ["H", 0.3333, 0.5, 0.2574], ["H", 0.5, 0.8333, 0.2574], ["H", 0.5, 0.3333, 0.2574], ["H", 0.6667, 0.6667, 0.2574], ["H", 0.8333, 0.0, 0.2574], ["H", 0.6667, 0.1667, 0.2574], ["H", 0.8333, 0.5, 0.2574], ["H", 0.0, 0.8333, 0.2574], ["H", 0.0, 0.3333, 0.2574], ["O", 0.2845, 0.4526, 0.9033], ["Ta", 0.6551, 0.1619, 0.6634], ["O", 0.6724, 0.217, 0.9121], ["Ta", 0.1584, 0.0112, 0.9408], ["O", 0.6196, 0.0338, 0.6941], ["O", 0.1324, 0.1233, 0.9131], ["O", 0.0103, 0.961, 0.7363], ["Ta", 0.8299, 0.8373, 0.6621], ["O", 0.855, 0.9658, 0.6909], ["O", 0.8253, 0.1907, 0.9637], ["O", 0.8199, 0.66, 0.6357], ["O", 0.7869, 0.3583, 0.7939], ["O", 0.2613, 0.2715, 0.7911], ["O", 0.1075, 0.6454, 0.8824], ["Ta", 0.6169, 0.1785, 0.7972], ["O", 0.9798, 0.3659, 0.9125], ["O", 0.4718, 0.2278, 0.7896], ["O", 0.5398, 0.3822, 0.9044], ["Ta", 0.9939, 0.461, 0.8035], ["O", 0.7801, 0.6049, 0.7196], ["O", 0.5171, 0.5007, 0.9638], ["O", 0.9436, 0.5832, 0.8313], ["O", 0.5889, 0.1558, 0.8382], ["Er", 0.6976, 0.8113, 0.875], ["O", 0.2044, 0.2667, 0.7335], ["O", 0.4196, 0.6036, 0.7137], ["Er", 0.9602, 0.8029, 0.8232], ["O", 0.9888, 0.496, 0.9634], ["O", 0.4121, 0.8222, 0.8579], ["O", 0.8153, 0.6619, 0.9646], ["O", 0.1661, 0.8296, 0.633], ["O", 0.6024, 0.1182, 0.7526], ["O", 0.3525, 0.1141, 0.7377], ["O", 0.1982, 0.9016, 0.8446], ["O", 0.6453, 0.6571, 0.6815], ["O", 0.5522, 0.23, 0.6867], ["O", 0.4871, 0.3214, 0.8527], ["O", 0.6478, 0.8351, 0.9646], ["Er", 0.2922, 0.1587, 0.828], ["O", 0.3149, 0.9524, 0.6879], ["O", 0.5089, 0.0047, 0.9638], ["O", 0.8629, 0.7202, 0.8683], ["O", 0.3599, 0.6881, 0.9648], ["Er", 0.188, 0.5461, 0.9332], ["O", 0.7421, 0.0726, 0.7976], ["O", 0.997, 0.8281, 0.6796], ["O", 0.5132, 0.6047, 0.8601], ["O", 0.8298, 0.518, 0.9161], ["Ta", 0.4672, 0.0419, 0.7195], ["Ta", 0.5847, 0.244, 0.8763], ["O", 0.1625, 0.5251, 0.6856], ["Ta", 0.188, 0.9636, 0.6625], ["Ta", 0.953, 0.7604, 0.7382], ["O", 0.3079, 0.1231, 0.6352], ["Ta", 0.8241, 0.3301, 0.9376], ["O", 0.4392, 0.9565, 0.7965], ["O", 0.3197, 0.1519, 0.963], ["O", 0.783, 0.3777, 0.8662], ["O", 0.833, 0.1873, 0.6368], ["Ta", 0.3697, 0.7855, 0.8183], ["O", 0.2425, 0.2938, 0.8575], ["O", 0.0646, 0.4814, 0.7658], ["Er", 0.0683, 0.2472, 0.8892], ["O", 0.9882, 0.9737, 0.6352], ["O", 0.4757, 0.7272, 0.7967], ["O", 0.1711, 0.3712, 0.9631], ["O", 0.9891, 0.2413, 0.6943], ["O", 0.6619, 0.3222, 0.6334], ["O", 0.1633, 0.8509, 0.9643], ["O", 0.5267, 0.0265, 0.6348], ["O", 0.3447, 0.7839, 0.9151], ["O", 0.0497, 0.0468, 0.818], ["Er", 0.594, 0.9038, 0.7659], ["O", 0.1745, 0.1239, 0.682], ["O", 0.157, 0.3553, 0.6377], ["O", 0.9907, 0.3002, 0.8208], ["O", 0.6907, 0.84, 0.635], ["O", 0.4071, 0.8533, 0.7348], ["Ta", 0.3566, 0.2734, 0.7584], ["O", 0.7798, 0.8654, 0.8266], ["Ta", 0.6027, 0.6271, 0.7245], ["Ta", 0.5175, 0.8646, 0.9396], ["O", 0.0983, 0.7285, 0.7284], ["O", 0.5152, 0.4571, 0.7482], ["O", 0.9345, 0.7313, 0.7775], ["O", 0.0018, 0.9901, 0.9642], ["O", 0.3503, 0.6793, 0.6345], ["Ta", 0.6702, 0.5398, 0.9366], ["O", 0.8724, 0.0779, 0.8647], ["O", 0.8288, 0.3572, 0.6777], ["O", 0.6386, 0.9241, 0.9084], ["O", 0.5006, 0.4817, 0.6364], ["O", 0.4151, 0.0617, 0.8854], ["Ta", 0.0102, 0.3788, 0.6641], ["O", 0.1525, 0.8903, 0.9087], ["O", 0.6971, 0.7923, 0.7453], ["O", 0.6603, 0.6714, 0.9136], ["Er", 0.3769, 0.5515, 0.6644], ["Ta", 0.416, 0.4321, 0.8785], ["Ta", 0.0531, 0.12, 0.7098], ["O", 0.0017, 0.499, 0.6334], ["Ta", 0.8888, 0.0725, 0.8244], ["O", 0.6823, 0.3585, 0.9636], ["Ta", 0.9108, 0.5747, 0.8746], ["Er", 0.6995, 0.4766, 0.6677], ["O", 0.184, 0.6347, 0.8126], ["Ta", 0.2695, 0.8613, 0.8817], ["Er", 0.2176, 0.6164, 0.7311]]}, "structure_after_r2scan": {"lattice_angstrom": [[9.228, 5.328, 0.0], [-9.228, 5.328, 0.0], [0.0, 0.0, 45.735]], "sites_fractional": [["Si", 0.0002, 0.5013, 0.5983], ["Si", 0.1665, 0.8297, 0.5976], ["Si", 0.9984, 0.9966, 0.5994], ["Si", 0.1648, 0.336, 0.6008], ["Si", 0.3367, 0.6691, 0.5999], ["Si", 0.3284, 0.1583, 0.6004], ["Si", 0.4992, 0.4949, 0.6004], ["Si", 0.6679, 0.8334, 0.5992], ["Si", 0.5029, 0.0035, 0.5992], ["Si", 0.6666, 0.3321, 0.5972], ["Si", 0.8311, 0.6653, 0.599], ["Si", 0.833, 0.1698, 0.6003], ["C", 0.1682, 0.6652, 0.5852], ["C", 0.3338, 0.9976, 0.5852], ["C", 0.165, 0.1671, 0.5874], ["C", 0.3335, 0.4989, 0.5866], ["C", 0.5025, 0.8359, 0.5862], ["C", 0.4962, 0.328, 0.5861], ["C", 0.6643, 0.6646, 0.5857], ["C", 0.8343, 0.0022, 0.5865], ["C", 0.6685, 0.1669, 0.5847], ["C", 0.8333, 0.5011, 0.5851], ["C", 0.999, 0.8315, 0.5852], ["C", 0.9994, 0.3331, 0.5858], ["Si", 0.1672, 0.6662, 0.5441], ["Si", 0.3339, 0.9998, 0.5441], ["Si", 0.1664, 0.1671, 0.5449], ["Si", 0.3332, 0.4995, 0.5448], ["Si", 0.5004, 0.8338, 0.5445], ["Si", 0.4985, 0.3319, 0.5445], ["Si", 0.6658, 0.666, 0.5444], ["Si", 0.8336, 0.0009, 0.5446], ["Si", 0.6672, 0.1664, 0.5439], ["Si", 0.8335, 0.5006, 0.5439], ["Si", 0.9994, 0.8328, 0.5441], ["Si", 0.9999, 0.3329, 0.5444], ["C", 0.1667, 0.5, 0.5305], ["C", 0.3333, 0.8333, 0.5305], ["C", 0.1667, 1.0, 0.5305], ["C", 0.3333, 0.3333, 0.5305], ["C", 0.5, 0.6667, 0.5305], ["C", 0.5, 0.1667, 0.5305], ["C", 0.6667, 0.5, 0.5305], ["C", 0.8333, 0.8333, 0.5305], ["C", 0.6667, 1.0, 0.5305], ["C", 0.8333, 0.3333, 0.5305], ["C", 0.0, 0.6667, 0.5305], ["C", 0.0, 0.1667, 0.5305], ["Si", 0.1667, 0.5, 0.4891], ["Si", 0.3333, 0.8333, 0.4891], ["Si", 0.1667, 1.0, 0.4891], ["Si", 0.3333, 0.3333, 0.4891], ["Si", 0.5, 0.6667, 0.4891], ["Si", 0.5, 0.1667, 0.4891], ["Si", 0.6667, 0.5, 0.4891], ["Si", 0.8333, 0.8333, 0.4891], ["Si", 0.6667, 1.0, 0.4891], ["Si", 0.8333, 0.3333, 0.4891], ["Si", 0.0, 0.6667, 0.4891], ["Si", 0.0, 0.1667, 0.4891], ["C", 0.1667, 0.6667, 0.4753], ["C", 0.3333, 0.0, 0.4753], ["C", 0.1667, 0.1667, 0.4753], ["C", 0.3333, 0.5, 0.4753], ["C", 0.5, 0.8333, 0.4753], ["C", 0.5, 0.3333, 0.4753], ["C", 0.6667, 0.6667, 0.4753], ["C", 0.8333, 0.0, 0.4753], ["C", 0.6667, 0.1667, 0.4753], ["C", 0.8333, 0.5, 0.4753], ["C", 0.0, 0.8333, 0.4753], ["C", 0.0, 0.3333, 0.4753], ["Si", 0.1667, 0.6667, 0.434], ["Si", 0.3333, 0.0, 0.434], ["Si", 0.1667, 0.1667, 0.434], ["Si", 0.3333, 0.5, 0.434], ["Si", 0.5, 0.8333, 0.434], ["Si", 0.5, 0.3333, 0.434], ["Si", 0.6667, 0.6667, 0.434], ["Si", 0.8333, 0.0, 0.434], ["Si", 0.6667, 0.1667, 0.434], ["Si", 0.8333, 0.5, 0.434], ["Si", 0.0, 0.8333, 0.434], ["Si", 0.0, 0.3333, 0.434], ["C", 1.0, 0.5, 0.4204], ["C", 0.1667, 0.8333, 0.4204], ["C", 0.0, 0.0, 0.4204], ["C", 0.1667, 0.3333, 0.4204], ["C", 0.3333, 0.6667, 0.4204], ["C", 0.3333, 0.1667, 0.4204], ["C", 0.5, 0.5, 0.4204], ["C", 0.6667, 0.8333, 0.4204], ["C", 0.5, 1.0, 0.4204], ["C", 0.6667, 0.3333, 0.4204], ["C", 0.8333, 0.6667, 0.4204], ["C", 0.8333, 0.1667, 0.4204], ["Si", 1.0, 0.5, 0.379], ["Si", 0.1667, 0.8333, 0.379], ["Si", 0.0, 0.0, 0.379], ["Si", 0.1667, 0.3333, 0.379], ["Si", 0.3333, 0.6667, 0.379], ["Si", 0.3333, 0.1667, 0.379], ["Si", 0.5, 0.5, 0.379], ["Si", 0.6667, 0.8333, 0.379], ["Si", 0.5, 1.0, 0.379], ["Si", 0.6667, 0.3333, 0.379], ["Si", 0.8333, 0.6667, 0.379], ["Si", 0.8333, 0.1667, 0.379], ["C", 0.1667, 0.6667, 0.3652], ["C", 0.3333, 0.0, 0.3652], ["C", 0.1667, 0.1667, 0.3652], ["C", 0.3333, 0.5, 0.3652], ["C", 0.5, 0.8333, 0.3652], ["C", 0.5, 0.3333, 0.3652], ["C", 0.6667, 0.6667, 0.3652], ["C", 0.8333, 0.0, 0.3652], ["C", 0.6667, 0.1667, 0.3652], ["C", 0.8333, 0.5, 0.3652], ["C", 0.0, 0.8333, 0.3652], ["C", 0.0, 0.3333, 0.3652], ["H", 0.1667, 0.6667, 0.3418], ["H", 0.3333, 0.0, 0.3418], ["H", 0.1667, 0.1667, 0.3418], ["H", 0.3333, 0.5, 0.3418], ["H", 0.5, 0.8333, 0.3418], ["H", 0.5, 0.3333, 0.3418], ["H", 0.6667, 0.6667, 0.3418], ["H", 0.8333, 0.0, 0.3418], ["H", 0.6667, 0.1667, 0.3418], ["H", 0.8333, 0.5, 0.3418], ["H", 0.0, 0.8333, 0.3418], ["H", 0.0, 0.3333, 0.3418], ["Si", 0.9988, 0.4994, 0.9995], ["Si", 0.1659, 0.8342, 0.9999], ["Si", 0.999, 0.9988, 0.0004], ["Si", 0.1673, 0.3388, 0.9981], ["Si", 0.3385, 0.6686, 0.0008], ["Si", 0.3312, 0.1649, 0.9995], ["Si", 0.5006, 0.4993, 0.9998], ["Si", 0.6636, 0.8324, 0.0003], ["Si", 0.5002, 0.0011, 0.0003], ["Si", 0.668, 0.3365, 0.0], ["Si", 0.8321, 0.6671, 0.0005], ["Si", 0.8335, 0.1699, 0.0], ["C", 0.1675, 0.6665, 0.0125], ["C", 0.3338, 0.0005, 0.0136], ["C", 0.166, 0.1688, 0.0126], ["C", 0.3356, 0.5008, 0.0136], ["C", 0.5006, 0.8361, 0.0147], ["C", 0.4989, 0.3317, 0.0129], ["C", 0.6658, 0.6672, 0.0138], ["C", 0.8325, 0.001, 0.0125], ["C", 0.6662, 0.1685, 0.0133], ["C", 0.8341, 0.5015, 0.0139], ["C", 0.9988, 0.8326, 0.014], ["C", 0.9997, 0.3342, 0.0137], ["Si", 0.1665, 0.6663, 0.0546], ["Si", 0.3335, 0.0, 0.0549], ["Si", 0.1666, 0.1674, 0.0544], ["Si", 0.3338, 0.4998, 0.0548], ["Si", 0.4999, 0.8337, 0.0554], ["Si", 0.4995, 0.3326, 0.0547], ["Si", 0.6662, 0.6667, 0.055], ["Si", 0.8333, 0.0003, 0.0547], ["Si", 0.6664, 0.1671, 0.0549], ["Si", 0.8336, 0.5001, 0.055], ["Si", 0.9996, 0.8329, 0.0551], ["Si", 0.0, 0.3334, 0.0548], ["C", 0.1667, 0.5, 0.0687], ["C", 0.3333, 0.8333, 0.0687], ["C", 0.1667, 1.0, 0.0687], ["C", 0.3333, 0.3333, 0.0687], ["C", 0.5, 0.6667, 0.0687], ["C", 0.5, 0.1667, 0.0687], ["C", 0.6667, 0.5, 0.0687], ["C", 0.8333, 0.8333, 0.0687], ["C", 0.6667, 1.0, 0.0687], ["C", 0.8333, 0.3333, 0.0687], ["C", 0.0, 0.6667, 0.0687], ["C", 0.0, 0.1667, 0.0687], ["Si", 0.1667, 0.5, 0.1101], ["Si", 0.3333, 0.8333, 0.1101], ["Si", 0.1667, 1.0, 0.1101], ["Si", 0.3333, 0.3333, 0.1101], ["Si", 0.5, 0.6667, 0.1101], ["Si", 0.5, 0.1667, 0.1101], ["Si", 0.6667, 0.5, 0.1101], ["Si", 0.8333, 0.8333, 0.1101], ["Si", 0.6667, 1.0, 0.1101], ["Si", 0.8333, 0.3333, 0.1101], ["Si", 0.0, 0.6667, 0.1101], ["Si", 0.0, 0.1667, 0.1101], ["C", 0.1667, 0.6667, 0.1239], ["C", 0.3333, 0.0, 0.1239], ["C", 0.1667, 0.1667, 0.1239], ["C", 0.3333, 0.5, 0.1239], ["C", 0.5, 0.8333, 0.1239], ["C", 0.5, 0.3333, 0.1239], ["C", 0.6667, 0.6667, 0.1239], ["C", 0.8333, 0.0, 0.1239], ["C", 0.6667, 0.1667, 0.1239], ["C", 0.8333, 0.5, 0.1239], ["C", 0.0, 0.8333, 0.1239], ["C", 0.0, 0.3333, 0.1239], ["Si", 0.1667, 0.6667, 0.1652], ["Si", 0.3333, 0.0, 0.1652], ["Si", 0.1667, 0.1667, 0.1652], ["Si", 0.3333, 0.5, 0.1652], ["Si", 0.5, 0.8333, 0.1652], ["Si", 0.5, 0.3333, 0.1652], ["Si", 0.6667, 0.6667, 0.1652], ["Si", 0.8333, 0.0, 0.1652], ["Si", 0.6667, 0.1667, 0.1652], ["Si", 0.8333, 0.5, 0.1652], ["Si", 0.0, 0.8333, 0.1652], ["Si", 0.0, 0.3333, 0.1652], ["C", 1.0, 0.5, 0.1788], ["C", 0.1667, 0.8333, 0.1788], ["C", 0.0, 0.0, 0.1788], ["C", 0.1667, 0.3333, 0.1788], ["C", 0.3333, 0.6667, 0.1788], ["C", 0.3333, 0.1667, 0.1788], ["C", 0.5, 0.5, 0.1788], ["C", 0.6667, 0.8333, 0.1788], ["C", 0.5, 1.0, 0.1788], ["C", 0.6667, 0.3333, 0.1788], ["C", 0.8333, 0.6667, 0.1788], ["C", 0.8333, 0.1667, 0.1788], ["Si", 1.0, 0.5, 0.2202], ["Si", 0.1667, 0.8333, 0.2202], ["Si", 0.0, 0.0, 0.2202], ["Si", 0.1667, 0.3333, 0.2202], ["Si", 0.3333, 0.6667, 0.2202], ["Si", 0.3333, 0.1667, 0.2202], ["Si", 0.5, 0.5, 0.2202], ["Si", 0.6667, 0.8333, 0.2202], ["Si", 0.5, 1.0, 0.2202], ["Si", 0.6667, 0.3333, 0.2202], ["Si", 0.8333, 0.6667, 0.2202], ["Si", 0.8333, 0.1667, 0.2202], ["C", 0.1667, 0.6667, 0.234], ["C", 0.3333, 0.0, 0.234], ["C", 0.1667, 0.1667, 0.234], ["C", 0.3333, 0.5, 0.234], ["C", 0.5, 0.8333, 0.234], ["C", 0.5, 0.3333, 0.234], ["C", 0.6667, 0.6667, 0.234], ["C", 0.8333, 0.0, 0.234], ["C", 0.6667, 0.1667, 0.234], ["C", 0.8333, 0.5, 0.234], ["C", 0.0, 0.8333, 0.234], ["C", 0.0, 0.3333, 0.234], ["H", 0.1667, 0.6667, 0.2574], ["H", 0.3333, 0.0, 0.2574], ["H", 0.1667, 0.1667, 0.2574], ["H", 0.3333, 0.5, 0.2574], ["H", 0.5, 0.8333, 0.2574], ["H", 0.5, 0.3333, 0.2574], ["H", 0.6667, 0.6667, 0.2574], ["H", 0.8333, 0.0, 0.2574], ["H", 0.6667, 0.1667, 0.2574], ["H", 0.8333, 0.5, 0.2574], ["H", 0.0, 0.8333, 0.2574], ["H", 0.0, 0.3333, 0.2574], ["O", 0.2819, 0.4389, 0.9037], ["Ta", 0.6446, 0.1722, 0.6636], ["O", 0.6723, 0.2046, 0.9127], ["Ta", 0.1572, 0.005, 0.9414], ["O", 0.6008, 0.0413, 0.6956], ["O", 0.1353, 0.1171, 0.9128], ["O", 0.0025, 0.9474, 0.7361], ["Ta", 0.8266, 0.8359, 0.6617], ["O", 0.8508, 0.9633, 0.691], ["O", 0.8257, 0.1855, 0.964], ["O", 0.821, 0.6633, 0.6353], ["O", 0.7728, 0.3329, 0.7943], ["O", 0.2648, 0.2647, 0.7928], ["O", 0.0992, 0.6278, 0.8822], ["Ta", 0.6048, 0.1521, 0.7985], ["O", 0.9811, 0.3538, 0.913], ["O", 0.4601, 0.2016, 0.7914], ["O", 0.5356, 0.3678, 0.9052], ["Ta", 0.9815, 0.44, 0.803], ["O", 0.7774, 0.5944, 0.7203], ["O", 0.5173, 0.4956, 0.964], ["O", 0.9354, 0.5674, 0.8305], ["O", 0.5834, 0.1328, 0.8397], ["Er", 0.6955, 0.7941, 0.8755], ["O", 0.196, 0.2491, 0.7361], ["O", 0.4095, 0.5794, 0.7122], ["Er", 0.958, 0.7889, 0.8235], ["O", 0.9911, 0.4905, 0.9632], ["O", 0.3997, 0.8008, 0.8595], ["O", 0.8162, 0.6565, 0.9647], ["O", 0.1646, 0.8276, 0.6334], ["O", 0.5879, 0.0837, 0.7549], ["O", 0.3485, 0.0959, 0.7396], ["O", 0.1905, 0.886, 0.8451], ["O", 0.6519, 0.6565, 0.6818], ["O", 0.5521, 0.2581, 0.682], ["O", 0.4762, 0.2976, 0.8539], ["O", 0.6455, 0.8302, 0.9647], ["Er", 0.283, 0.1445, 0.8287], ["O", 0.3092, 0.9482, 0.6889], ["O", 0.5059, 0.9967, 0.9636], ["O", 0.8594, 0.7074, 0.868], ["O", 0.3574, 0.6786, 0.9648], ["Er", 0.1867, 0.5301, 0.9341], ["O", 0.7319, 0.0471, 0.7992], ["O", 0.9934, 0.8237, 0.6801], ["O", 0.5142, 0.5896, 0.8613], ["O", 0.8279, 0.5055, 0.9161], ["Ta", 0.447, 0.0032, 0.7227], ["Ta", 0.5775, 0.224, 0.8773], ["O", 0.1558, 0.5183, 0.6849], ["Ta", 0.1844, 0.9613, 0.6624], ["Ta", 0.9515, 0.7488, 0.738], ["O", 0.304, 0.1216, 0.6355], ["Ta", 0.8256, 0.3231, 0.9376], ["O", 0.4282, 0.9286, 0.7979], ["O", 0.3175, 0.1478, 0.9632], ["O", 0.7747, 0.3623, 0.8662], ["O", 0.8331, 0.1886, 0.6372], ["Ta", 0.3566, 0.7595, 0.8205], ["O", 0.2371, 0.2803, 0.8578], ["O", 0.051, 0.4643, 0.7653], ["Er", 0.068, 0.2364, 0.8894], ["O", 0.99, 0.9735, 0.6356], ["O", 0.4727, 0.7062, 0.801], ["O", 0.1714, 0.3639, 0.9635], ["O", 0.991, 0.2401, 0.6951], ["O", 0.6727, 0.3315, 0.6327], ["O", 0.1635, 0.8484, 0.9646], ["O", 0.5227, 0.0302, 0.635], ["O", 0.3323, 0.7684, 0.9162], ["O", 0.0461, 0.03, 0.8175], ["Er", 0.5811, 0.8743, 0.7698], ["O", 0.1714, 0.1206, 0.6831], ["O", 0.1555, 0.352, 0.6376], ["O", 0.9814, 0.28, 0.8197], ["O", 0.6897, 0.8405, 0.635], ["O", 0.3938, 0.8183, 0.737], ["Ta", 0.3521, 0.258, 0.7594], ["O", 0.7786, 0.8479, 0.8279], ["Ta", 0.5945, 0.6094, 0.7237], ["Ta", 0.5113, 0.8534, 0.9399], ["O", 0.0974, 0.715, 0.7289], ["O", 0.5083, 0.4392, 0.748], ["O", 0.9348, 0.7243, 0.7775], ["O", 0.0025, 0.9884, 0.9643], ["O", 0.3501, 0.6758, 0.635], ["Ta", 0.6714, 0.53, 0.9376], ["O", 0.8757, 0.0652, 0.8653], ["O", 0.8269, 0.3547, 0.6787], ["O", 0.6268, 0.9018, 0.9077], ["O", 0.499, 0.4843, 0.6362], ["O", 0.4106, 0.0424, 0.8877], ["Ta", 0.0029, 0.3698, 0.6634], ["O", 0.1416, 0.8764, 0.909], ["O", 0.6774, 0.7707, 0.7457], ["O", 0.6653, 0.661, 0.9137], ["Er", 0.365, 0.537, 0.6631], ["Ta", 0.4129, 0.4159, 0.8793], ["Ta", 0.0461, 0.1111, 0.7105], ["O", 0.999, 0.4976, 0.6339], ["Ta", 0.8852, 0.0546, 0.8251], ["O", 0.6828, 0.3532, 0.9636], ["Ta", 0.9035, 0.5595, 0.874], ["Er", 0.7106, 0.4839, 0.6671], ["O", 0.1736, 0.6048, 0.8137], ["Ta", 0.2589, 0.8439, 0.8831], ["Er", 0.2031, 0.5902, 0.73]]}, "definitions": "The barrier for holes is the channel's valence edge less the insulator's, and that for electrons is the insulator's conduction edge less the channel's. By our own rule, the glass's valence edge passes over one filled level for every 20 anions, which in oxides usually puts it 0.2 to 0.7 eV under the highest, and with nitrogen can put it further. Its conduction edge passes over up to as many empty levels that are spread over fewer than ten atoms.", "run_times": ["r²SCAN and HSE06 on the channel's crystal in our DFT code (8 atoms): 8 s on 16 vCPUs (Intel Xeon).", "melt, quench and vibrations of the glass with PET-MAD, 6 runs (96 atoms): 1,854 to 4,961 s each on 4 vCPUs (AMD EPYC).", "r²SCAN relaxation of the glass in our DFT code, 6 runs (96 atoms): 198 to 1,386 s each on 16 vCPUs (Intel Xeon).", "levels of the glass in our DFT code, once with HSE06 and twice with dielectric-dependent PBE0, 6 runs (96 atoms): 283 to 347 s each on 16 vCPUs (AMD EPYC, Intel Xeon).", "melt and quench of the insulator on the channel with PET-MAD, 10 runs (276 atoms): 1,160 to 1,744 s each on 16 vCPUs (AMD EPYC, Intel Xeon).", "r²SCAN relaxation of the stack in our DFT code, 10 runs (372 atoms): 290 to 573 s each on 16 vCPUs (Intel Xeon)."]}